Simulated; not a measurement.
{"formula": "LiBeP", "space_group": "P4/nmm", "property": "point defect", "of": {"defect": "Li vacancy"}, "method": {"name": "r²SCAN supercell at one k-point, searched from several starting structures in PBEsol, corrected for its size, and set against HSE06's band edges", "program": "VASP 6.6.1, with our DFT code for the band edges and the permittivity, and pydefect 0.10.1 for the correction"}, "notes": ["Charges from +1 to −1 were calculated, in a supercell of 60 atoms whose images lie 10.1 Å apart. There, at one mean-value k-point, away from Γ, VASP relaxed seven defect structures with PBEsol, and then, with r²SCAN, the best at each charge that the defect held. A relaxation stops, often at its first step in the second functional, once it is predicted to gain under 4 meV more in the first or 8 meV in the second, and that gain is counted. One that runs out of steps may have up to 50 meV left. The size correction (after Kumagai and Oba) uses a static permittivity of 10.9 to 16.4 by axis.", "Aligned by the mean electrostatic potential, HSE06's valence-band top lies 0.30 eV below r²SCAN's, and its conduction-band bottom 0.07 eV below r²SCAN's, whose gap is 1.53 eV with the supercell's settings. Unless it is said below, a deep level stays put while those edges move, so its depth changes by that edge's shift.", "The remaining notes are on the crystal's structure and ground state.", "The gap in r²SCAN is typically 20 to 30% too narrow, by our tests."], "values": {"host_band_gap_eV": 1.77, "stable_charges": [0, -1], "transition_levels": [{"charges": "0/-1", "above_valence_band_eV": 0.03, "below_conduction_band_eV": 1.74, "kind": "shallow acceptor"}], "formation_energy_with_fermi_level_at_valence_band_top_eV": {"0": 0.9, "-1": 0.93}, "formation_energy_with_fermi_level_in_mid_gap_eV": 0.04, "growth_for_these_energies": {"favours_the_defect": "most", "chemical_potentials_from_elements_at_0_K_eV": {"Li": -1.28}, "in_equilibrium_with": ["solid Be₃P₂ (structure by analogy)", "solid BeP₂ from the Materials Project"]}, "opposite_growth": {"chemical_potentials_from_elements_at_0_K_eV": {"Li": -0.6}, "in_equilibrium_with": ["elemental Be", "solid Li₃P from the Materials Project"], "adds_to_formation_energy_eV": 0.68}}, "structure": {"origin_choice": 2, "cell": {"a": 3.608, "c": 6.003}, "sites": [["Li", "2c", 0.25, 0.25, 0.3535], ["Be", "2a", 0.75, 0.25, 0], ["P", "2c", 0.25, 0.25, 0.783]], "relaxed_in": "r²SCAN", "starting_structure": "a measured one from the Crystallography Open Database"}, "ground_state": {"method": "r²SCAN", "program": "our DFT code", "energy_above_hull_meV_per_atom": 0, "magnetic_order": "none"}, "notes_on_the_results": {"notes": ["The level (0/−1) is shallow: no deeper state of its hole was found by a search that began in PBEsol, and a hydrogen-like model with a calculated band mass of 0.38 free-electron masses binds it by roughly 0.025 eV.", "At a charge of −1, its 5 nearest P (at first 2.58 to 2.68 Å away) move by under 0.05 Å on average, its 4 nearest Be (at first 2.79 Å away) move about 0.05 Å inwards, and its 4 nearest Li (at first 3.10 Å away) move about 0.1 Å inwards.", "With the Fermi level less than 0.84 eV below the conduction-band bottom its energy is below zero, so it would form until it had pushed the Fermi level back."], "on_the_method": {"known_error": "This sort of defect wasn't checked systematically, but donors' levels deeper than 0.1 eV were 0.4 eV from measured ones on average, and anion vacancies' 0.6 eV; formation energies were 0.5 eV off for Schottky and Frenkel pairs, nearly all in halides, and a like calculation of neutral oxygen vacancies was 0.8 eV off."}}, "run_times": {"this_property": ["Our DFT code, r²SCAN single point (6 atoms, 128 k-points): 7 s on 4 vCPUs (Intel Xeon Platinum 8259CL).", "Our DFT code, HSE06 single point with band energies (6 atoms, 128 k-points, bands at 3 k-points): 17 s on 16 vCPUs (AMD EPYC).", "Our DFT code, r²SCAN single point with band energies (6 atoms, 216 k-points, bands at 4 k-points): 5 s on 4 vCPUs (AMD EPYC).", "Our DFT code, r²SCAN DFPT Γ-point phonons, permittivity and Born charges with their ground state (6 atoms, 192 k-points, 600-point k-mesh for the density and further k-points of its own for the field's response): 35 s on 4 vCPUs (AMD EPYC).", "pydefect, finite-size charge corrections, 6 runs: 2 s each on 4 vCPUs (AMD EPYC), summing to 12 s.", "Its runs, timed or not, include those on the perfect crystal, and any on an element, but not those behind its hull of competing phases."]}}